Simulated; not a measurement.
{"material": "amorphous SiO₂/largely crystalline HfO₂ with an oxide layer of 75% La and 25% Tc", "family": "dipole layers between amorphous silica and largely crystalline hafnia", "design": {"dopant": "La", "codopant": "Tc", "share": 25}, "added_cations_1e14_per_cm2": {"La": 5.44, "Tc": 1.81}, "method": "Learned potentials made this structure. NEP89 quenched the two films, and PET-MAD relaxed them, and then, with every mass set to 25 u, melted the middle of the stack at 5000 K, held it at 3200 K for 4.5 ps, cooled it to 1400 K in 9 ps and then to 100 K, and relaxed it. r²SCAN at 500 eV (PAW, Γ point, dipole correction) then relaxed it for up to 12 steps, towards 0.12 eV/Å. Atoms tagged 0 stayed where the potentials put them, and those tagged 2 moved as one body. The undoped stacks' and crystalline oxides' values were calculated beforehand in the DFT code, with the same PAW files. A threshold shift is the vacuum step of a blank, which is the same stack with a layer of HfO₂, less this stack's. In trials with Tc alone, no chain of bonds joined the silica to the hafnia in 8 of 11 cells. The shift of such a cell is that of two separate faces with the oxide between them, and not of a bonded gate stack.", "check_against_measurements": "This method missed its check: for six elements, differences between mean shifts were 0.32 V off, where 0.25 was allowed and predicting no change gives 0.44. That supports a large change's direction, and not its size. The other quantities are unchecked. No measured shift was compared for Tc.", "limits": "There is no silicon channel, gate metal or fixed charge, and the layer was put at the interface by hand. The potentials have no explicit long-range electrostatics. PET-MAD's energies favour large dipoles more than r²SCAN's do, so it probably exaggerates differences between layers. The slab's free faces can set its gap. The melt's height is fixed by an assumed volume for each oxide, which the added thickness mostly repeats.", "note": "This is one small glass. Its step scatters from glass to glass by 0.6 to 1.2 V, depending on the layer, so only the mean of many is a prediction. A state's shares are as the DFT code divides it among the atoms, and another division would give other shares.", "zero_of_the_shifts": "The blank only adds HfO₂ to HfO₂, which should shift nothing, yet its vacuum step lies 0.26 ± 0.05 V from that of the stack with no layer, for an unknown cause. So the zero of these shifts is unsure by about that much, and those from the blank were mostly more negative than the measured ones.", "threshold_shift_of_all_cells_V": {"mean": -0.511, "standard_error": 0.071, "cells": 113, "mean_from_the_stack_with_no_layer": -0.247}, "r2SCAN": {"vacuum_step_hafnia_less_silica_eV": -1.904, "slab_gap_eV": 1.791, "highest_filled_state_shares": {"O": 0.91, "Si": 0.04, "Hf": 0.0, "La": 0.05, "Tc": 0.0}, "lowest_empty_state_shares": {"O": 0.48, "Si": 0.0, "Hf": 0.01, "La": 0.01, "Tc": 0.49}, "threshold_shift_V": 0.345, "largest_force_left_eV_per_angstrom": 0.31, "dopants": {"La": {"effective_coordination_number": 4.98, "oxygen_bond_angstrom": 2.39, "share_of_its_oxygens_on_Si": 0.31, "share_of_its_oxygens_on_Hf": 0.62}, "Tc": {"effective_coordination_number": 3.93, "oxygen_bond_angstrom": 1.719, "share_of_its_oxygens_on_Si": 0.0, "share_of_its_oxygens_on_Hf": 0.38}}, "Si_O_Si_bridges": 44, "oxygens_on_one_Si": 8, "O_O_bonds": 0}, "structure_from_the_learned_potentials": {"cell_angstrom": [10.5, 10.5, 30.0], "elements": "O O Si O O O O Si Si O O Si O O O Si O O Si Si Si O O Si O O O Si O O Si Si O O O O O Si Si O O O Si Si O O Si O O Si O O O O O O O O O Si O Si Si O O O O Si Si O O Si O Hf O Hf O Hf Hf O O Hf Hf O O O O Hf O O O O O O O Hf O Hf O Hf O Hf O O Hf O O Hf O O O Hf O Hf O O O O O Hf O O O Hf O O O O Hf Hf O Hf Hf Hf O O O Hf O O O O O Hf O O O O O O La Tc O O O Tc O La O La O O La O La O O La", "tags": "011101000101001110010010000011001100010010101110111010100001101011110111112211121121222211222112111112122111222222221111121112121221121222211222111111111111111111111111", "positions_angstrom": [[2.293, 9.936, 7.017], [7.894, 0.419, 9.601], [5.69, 7.472, 11.909], [3.207, 5.032, 10.817], [10.026, 10.475, 7.222], [9.809, 6.118, 12.05], [7.614, 9.796, 5.914], [3.198, 8.731, 6.423], [0.568, 2.601, 8.49], [5.369, 8.98, 12.176], [9.346, 1.275, 5.126], [2.782, 0.159, 15.644], [1.461, 1.271, 8.498], [9.196, 4.045, 5.257], [5.568, 2.923, 11.985], [6.563, 5.912, 9.559], [10.34, 3.711, 17.624], [6.15, 9.936, 8.069], [1.002, 10.329, 7.917], [6.911, 3.568, 11.331], [3.392, 6.002, 7.299], [3.493, 7.612, 7.576], [7.616, 4.672, 12.273], [0.441, 7.893, 5.623], [5.853, 1.203, 6.108], [0.282, 7.858, 7.264], [1.754, 5.787, 7.366], [6.083, 5.442, 6.565], [8.069, 6.242, 10.117], [5.34, 0.618, 10.497], [0.398, 6.431, 8.075], [9.341, 2.633, 6.046], [6.409, 4.335, 9.977], [3.733, 2.639, 10.061], [2.081, 8.043, 5.351], [0.166, 2.857, 6.948], [4.703, 9.292, 5.941], [3.086, 4.029, 9.555], [6.062, 10.117, 6.453], [10.09, 9.16, 5.041], [3.75, 1.324, 12.527], [6.029, 2.026, 8.568], [3.131, 5.697, 12.292], [9.2, 10.286, 5.817], [0.68, 9.449, 9.224], [1.529, 3.744, 9.141], [0.565, 9.864, 10.784], [9.614, 5.577, 7.479], [9.985, 0.54, 11.12], [4.524, 1.833, 11.229], [9.719, 2.456, 9.357], [6.267, 6.156, 8.008], [4.452, 6.63, 12.665], [4.55, 5.86, 6.098], [2.006, 10.23, 11.292], [10.116, 6.56, 5.111], [7.469, 5.895, 5.791], [5.995, 3.833, 6.569], [8.076, 2.392, 7.026], [6.33, 0.566, 9.222], [7.23, 7.185, 12.401], [9.087, 5.544, 5.902], [8.92, 1.437, 10.322], [3.85, 4.76, 8.269], [0.014, 8.496, 11.481], [1.888, 6.792, 12.07], [5.576, 6.9, 10.376], [0.463, 6.968, 11.274], [6.465, 2.39, 7.051], [7.984, 2.38, 11.231], [0.528, 6.546, 9.682], [8.227, 6.089, 11.748], [6.332, 4.729, 21.326], [8.182, 0.834, 20.733], [4.625, 0.562, 22.949], [8.117, 1.823, 24.528], [7.472, 6.129, 14.789], [1.021, 6.229, 20.911], [2.885, 3.64, 19.308], [6.363, 2.974, 24.957], [3.124, 10.265, 17.204], [6.458, 8.623, 19.495], [9.863, 4.409, 23.426], [9.285, 0.534, 15.584], [4.624, 5.811, 22.944], [9.87, 0.533, 24.902], [1.113, 0.567, 22.945], [4.619, 7.071, 24.525], [2.463, 6.879, 17.078], [4.894, 10.016, 19.183], [9.872, 8.224, 24.955], [8.12, 8.539, 23.142], [4.622, 8.538, 23.137], [6.395, 9.862, 21.285], [9.882, 4.752, 21.342], [4.618, 1.824, 24.528], [9.887, 1.965, 21.191], [4.601, 5.827, 20.883], [6.495, 1.874, 20.655], [5.25, 10.148, 16.964], [1.948, 9.612, 14.82], [1.114, 1.824, 24.527], [8.077, 7.332, 19.24], [1.114, 3.291, 23.135], [1.116, 7.074, 24.522], [2.844, 10.333, 21.145], [6.16, 1.238, 17.324], [9.889, 3.436, 19.705], [6.373, 0.533, 24.9], [4.616, 3.285, 23.133], [2.866, 5.782, 24.887], [9.87, 9.661, 23.429], [8.112, 5.817, 22.945], [2.865, 4.404, 23.423], [8.114, 3.29, 23.137], [1.108, 5.814, 22.942], [4.161, 2.178, 19.547], [2.949, 4.486, 21.251], [9.809, 7.273, 21.103], [9.692, 8.591, 19.519], [2.898, 7.089, 20.653], [2.867, 8.221, 24.953], [0.651, 7.214, 18.941], [4.795, 0.718, 20.789], [8.719, 1.919, 18.971], [6.367, 5.782, 24.901], [0.726, 10.036, 19.082], [6.367, 8.223, 24.959], [0.995, 5.587, 17.545], [6.372, 9.657, 23.431], [8.125, 0.566, 22.946], [0.978, 0.66, 20.793], [8.016, 5.943, 20.806], [6.365, 4.408, 23.428], [8.234, 4.538, 19.44], [9.864, 2.975, 24.955], [2.867, 0.532, 24.895], [8.118, 7.071, 24.529], [2.866, 2.973, 24.953], [6.084, 7.181, 20.784], [9.861, 9.878, 21.235], [1.119, 8.541, 23.131], [9.863, 5.783, 24.897], [2.87, 9.657, 23.428], [1.095, 4.834, 19.474], [7.122, 5.408, 17.324], [4.371, 0.197, 15.135], [5.401, 8.126, 17.755], [9.534, 8.777, 17.174], [2.525, 4.241, 17.405], [4.048, 2.837, 14.423], [8.751, 9.404, 15.762], [5.146, 3.87, 16.078], [2.183, 1.672, 15.651], [9.185, 8.517, 14.421], [8.231, 5.262, 16.01], [4.551, 4.966, 19.047], [3.276, 9.438, 12.852], [1.328, 2.202, 19.454], [2.694, 8.589, 18.755], [2.987, 4.674, 13.509], [8.34, 3.636, 15.568], [0.362, 1.613, 17.194], [7.012, 9.372, 15.929], [6.45, 3.085, 18.545], [9.825, 5.999, 16.306], [8.06, 9.873, 19.279], [4.527, 5.835, 16.73]]}, "structure_after_r2SCAN": {"cell_angstrom": [10.5, 10.5, 30.0], "elements": "O O Si O O O O Si Si O O Si O O O Si O O Si Si Si O O Si O O O Si O O Si Si O O O O O Si Si O O O Si Si O O Si O O Si O O O O O O O O O Si O Si Si O O O O Si Si O O Si O Hf O Hf O Hf Hf O O Hf Hf O O O O Hf O O O O O O O Hf O Hf O Hf O Hf O O Hf O O Hf O O O Hf O Hf O O O O O Hf O O O Hf O O O O Hf Hf O Hf Hf Hf O O O Hf O O O O O Hf O O O O O O La Tc O O O Tc O La O La O O La O La O O La", "tags": "011101000101001110010010000011001100010010101110111010100001101011110111112211121121222211222112111112122111222222221111121112121221121222211222111111111111111111111111", "positions_angstrom": [[2.293, 9.936, 7.017], [7.879, 0.418, 9.605], [5.648, 7.5, 11.899], [3.2, 5.062, 10.787], [10.026, 10.475, 7.222], [9.763, 6.136, 12.065], [7.614, 9.796, 5.914], [3.198, 8.731, 6.423], [0.568, 2.601, 8.49], [5.327, 9.009, 12.166], [9.346, 1.275, 5.126], [2.744, 0.29, 15.662], [1.461, 1.271, 8.498], [9.196, 4.045, 5.257], [5.562, 2.932, 11.961], [6.549, 5.934, 9.563], [9.99, 4.253, 17.74], [6.15, 9.936, 8.069], [1.002, 10.329, 7.917], [6.903, 3.579, 11.296], [3.392, 6.002, 7.299], [3.493, 7.612, 7.576], [7.574, 4.674, 12.263], [0.441, 7.893, 5.623], [5.853, 1.203, 6.108], [0.282, 7.858, 7.264], [1.754, 5.787, 7.366], [6.083, 5.442, 6.565], [8.037, 6.275, 10.147], [5.322, 0.625, 10.495], [0.398, 6.431, 8.075], [9.341, 2.633, 6.046], [6.398, 4.349, 9.951], [3.714, 2.646, 10.063], [2.081, 8.043, 5.351], [0.166, 2.857, 6.948], [4.703, 9.292, 5.941], [3.076, 4.038, 9.547], [6.062, 10.117, 6.453], [10.09, 9.16, 5.041], [3.743, 1.364, 12.54], [6.029, 2.026, 8.568], [3.102, 5.715, 12.261], [9.2, 10.286, 5.817], [0.689, 9.452, 9.224], [1.521, 3.748, 9.142], [0.551, 9.865, 10.781], [9.614, 5.577, 7.479], [9.966, 0.534, 11.115], [4.51, 1.841, 11.222], [9.717, 2.451, 9.353], [6.267, 6.156, 8.008], [4.398, 6.668, 12.641], [4.55, 5.86, 6.098], [1.984, 10.242, 11.304], [10.116, 6.56, 5.111], [7.469, 5.895, 5.791], [5.995, 3.833, 6.569], [8.076, 2.392, 7.026], [6.319, 0.566, 9.222], [7.163, 7.184, 12.443], [9.087, 5.544, 5.902], [8.911, 1.437, 10.315], [3.85, 4.76, 8.269], [-0.008, 8.498, 11.469], [1.833, 6.768, 12.08], [5.553, 6.923, 10.368], [0.419, 6.964, 11.272], [6.465, 2.39, 7.051], [7.977, 2.394, 11.214], [0.503, 6.54, 9.685], [8.178, 6.108, 11.779], [6.136, 4.978, 21.478], [7.995, 1.11, 20.86], [4.435, 0.833, 23.086], [7.927, 2.094, 24.665], [8.081, 5.8, 14.585], [0.844, 6.476, 21.05], [2.679, 3.85, 19.445], [6.173, 3.246, 25.094], [3.034, 10.456, 17.245], [6.325, 8.873, 19.629], [9.673, 4.68, 23.563], [9.402, 0.704, 15.929], [4.434, 6.082, 23.081], [9.68, 0.804, 25.04], [0.923, 0.838, 23.082], [4.429, 7.342, 24.662], [2.511, 7.081, 17.346], [4.732, 10.226, 19.293], [9.682, 8.495, 25.092], [7.93, 8.81, 23.279], [4.432, 8.809, 23.274], [6.214, 10.099, 21.418], [9.682, 5.008, 21.467], [4.428, 2.094, 24.665], [9.705, 2.241, 21.304], [4.413, 6.041, 21.018], [6.278, 2.109, 20.813], [5.169, 10.329, 17.042], [1.933, 9.712, 14.859], [0.924, 2.095, 24.664], [7.92, 7.578, 19.406], [0.924, 3.562, 23.273], [0.926, 7.345, 24.659], [2.654, 10.587, 21.274], [6.002, 1.447, 17.439], [9.657, 3.716, 19.817], [6.183, 0.804, 25.037], [4.426, 3.556, 23.27], [2.676, 6.053, 25.025], [9.68, 9.932, 23.566], [7.922, 6.088, 23.082], [2.675, 4.675, 23.56], [7.924, 3.561, 23.275], [0.918, 6.086, 23.079], [3.923, 2.376, 19.702], [2.776, 4.699, 21.389], [9.654, 7.542, 21.259], [9.544, 8.848, 19.681], [2.73, 7.316, 20.815], [2.677, 8.492, 25.091], [0.525, 7.474, 19.102], [4.61, 0.93, 20.919], [8.43, 2.246, 19.138], [6.177, 6.053, 25.038], [0.61, 10.207, 19.29], [6.177, 8.494, 25.096], [0.923, 5.935, 17.722], [6.182, 9.928, 23.568], [7.935, 0.837, 23.084], [0.781, 0.933, 20.892], [7.818, 6.208, 20.954], [6.175, 4.679, 23.565], [7.99, 4.83, 19.585], [9.674, 3.246, 25.092], [2.677, 0.803, 25.033], [7.928, 7.342, 24.666], [2.676, 3.244, 25.09], [5.872, 7.413, 20.874], [9.67, 10.166, 21.382], [0.929, 8.812, 23.268], [9.673, 6.054, 25.035], [2.68, 9.928, 23.566], [0.93, 5.072, 19.63], [7.487, 4.999, 17.0], [4.346, 0.298, 15.183], [5.402, 8.351, 17.835], [9.36, 8.827, 17.374], [2.182, 4.304, 17.514], [4.134, 2.932, 14.39], [8.745, 9.612, 15.965], [4.964, 4.108, 16.188], [2.224, 1.839, 15.562], [9.207, 8.756, 14.616], [8.805, 5.05, 15.894], [4.342, 5.179, 19.15], [3.242, 9.478, 12.877], [1.076, 2.461, 19.487], [2.573, 8.904, 18.967], [2.994, 4.666, 13.46], [9.371, 3.517, 15.316], [0.446, 2.348, 16.96], [7.002, 9.667, 16.018], [6.27, 3.306, 18.67], [10.125, 6.263, 16.175], [7.912, 10.133, 19.418], [4.524, 6.079, 16.864]]}, "run_times": ["melt and quench of 2 cells with the learned potential PET-MAD, 64 runs (168 atoms): 2,134 to 11,784 s each on 4 vCPUs (AMD EPYC, Intel Xeon).", "r²SCAN relaxation, 128 runs (168 atoms): 155 to 1,141 s each on 16 vCPUs (AMD EPYC, Intel Xeon).", "HSE06 single point, 4 runs (168 atoms): 984 to 2,833 s each on 16 vCPUs (AMD EPYC, Intel Xeon)."]}